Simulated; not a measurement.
{"formula": "In5Se5Br", "space_group": "Pmn2_1", "property": "relaxed structure and formation energy", "method": {"name": "r²SCAN+rVV10", "program": "dft"}, "notes": ["A learned potential took the relaxation's first steps, and DFT finished it. No distortion of lower symmetry was looked for, except any that an order of spins or orbitals brings, so the crystal may be unstable against one.", "The hull is built from a list of measured and predicted phases of these elements, in the same method. Most of those were relaxed by a learned potential and then loosely by DFT, which in a few left the potential's cell as it was.", "A label such as In1 counts that element's sites, in the structure's order.", "The formation energy is relative to fcc In, trigonal Se and solid Br₂.", "Our list of phases has no other structure of this formula, so none was compared."], "caution": "Some of these results are doubtful; see the notes after them.", "values": {"formation_energy_eV_per_atom": -0.695, "energy_above_hull_meV_per_atom": 12, "cohesive_energy_eV_per_atom": 3.26, "band_gap_eV": 0.88, "gap_is_direct": false, "least_direct_gap_eV": 1.01, "density_g_per_cm3": 5.92, "volume_Å3_per_atom": 26.75, "magnetic_order": "none", "dimensions_of_bonding": 3, "is_polar": true, "nearest_neighbours_Å": {"In–Se": 2.66, "In–Br": 2.94}, "neighbours": {"In1 and In2": "3 Se at 2.66 to 2.68 Å and 1 In at 2.76 Å [InSe₃, with angles of 92, 93 and 100°]", "In3": "6 Se at 2.73 to 2.79 Å [InSe₆ octahedron, angles 85 to 95°]", "In4": "7 Se (2 at 3.14, 4 at 3.41 and 1 at 3.52 Å) and 1 Br at 3.36 Å [1 more Se at 4.11 Å]", "In5": "4 Se (1 at 2.67, 2 at 2.69 and 1 at 2.70 Å) and 2 Br at 2.94 Å [InSe₄Br₂ octahedron, angles 83 to 100°]", "Se1 and Se4": "5 In (3 at 2.67 to 2.73 and 2 at 3.41 Å)", "Se2": "6 In (3 at 2.69 to 2.75 and 3 at 3.52 to 3.68 Å)", "Se3": "5 In (1 at 2.66, 2 at 2.78 and 2 at 3.14 Å)", "Se5": "4 In (1 at 2.68, 1 at 2.70 and 2 at 2.79 Å)", "Br": "3 In (2 at 2.94 and 1 at 3.36 Å, the nearest two 88° apart)"}, "lowest_mixture_of_other_formulas": [{"formula": "InSe", "space_group": "R3m", "share_of_atoms": 0.727, "formation_energy_eV_per_atom": -0.654, "structure_is_from": "the Materials Project"}, {"formula": "InSeBr", "space_group": "P2_1/c", "share_of_atoms": 0.273, "formation_energy_eV_per_atom": -0.847, "structure_is_by_analogy": true}], "energy_above_that_mixture_meV_per_atom": 12}, "measured": ["Measured at an unlisted temperature: a = 4.093 Å, b = 9.333 Å and c = 15.250 Å (Deiseroth et al., Zeitschrift für anorganische und allgemeine Chemie 630, 2319, 2004; COD 1536308). The relaxed volume is 1.0% larger. In the measured cell, the relaxed fractional coordinates put every atom within 0.08 Å of its measured place.", "Measured: volume 26.48 Å³/atom (diffraction)."], "structure": {"cell": {"a": 4.099, "b": 9.35, "c": 15.355}, "sites": [["In", "2a", 0, 0.0234, 0], ["In", "2a", 0, 0.3083, 0.0483], ["In", "2a", 0, 0.3921, 0.6511], ["In", "2a", 0, 0.6459, 0.8538], ["In", "2a", 0, 0.8961, 0.2701], ["Se", "2a", 0, 0.075, 0.406], ["Se", "2a", 0, 0.2744, 0.8151], ["Se", "2a", 0, 0.4285, 0.2054], ["Se", "2a", 0, 0.5308, 0.4944], ["Se", "2a", 0, 0.7955, 0.1055], ["Br", "2a", 0, 0.9067, 0.7034]], "relaxed_in": "r²SCAN+rVV10", "before_relaxation": {"source": "a measured one from the Crystallography Open Database", "space_group": "Pmn2_1", "cell": {"a": 4.093, "b": 9.333, "c": 15.25}, "sites": [["In", "2a", 0, 0.0235, 0], ["In", "2a", 0, 0.3057, 0.0494], ["In", "2a", 0, 0.3945, 0.6501], ["In", "2a", 0, 0.6462, 0.8587], ["In", "2a", 0, 0.894, 0.2695], ["Se", "2a", 0, 0.0716, 0.405], ["Se", "2a", 0, 0.275, 0.8144], ["Se", "2a", 0, 0.4289, 0.2051], ["Se", "2a", 0, 0.5342, 0.4944], ["Se", "2a", 0, 0.7941, 0.1042], ["Br", "2a", 0, 0.9073, 0.7009]]}}, "notes_on_the_results": {"notes": ["Through its 3 to 7 Se and 0 to 2 Br, each In shares faces with 0 to 3 In, edges with 1 to 6 In, and corners with 5 to 12 In.", "The relaxed crystal is itself among the listed phases, one from the Materials Project, and the Materials Project or the COD lists a sample in its space group.", "No moments survive from a start with parallel spins.", "The band gap is indirect, from a point near k = (0.01, 0.21, 0.02) to the zone-boundary point k = (0, 0, 0.5). At their nearest, the two edges' k-points lie 0.24 Å⁻¹ apart. The least direct gap lies at a point near k = (0, 0.22, 0.25). Here k is in the reciprocal axes of the conventional cell.", "At its size, the gap in r²SCAN+rVV10 is typically 20 to 40% too narrow, by our tests, and can be under half the real one."], "on_the_method": {"known_error": "On compounds with a large volume per atom in our tests, it missed measured formation enthalpies by 0.06 eV per atom and volumes by 1.7% on average. Its competing phases and elements may have used any of our builds. Put on one zero, their energies agreed within 0.13 meV per atom in nine of ten, but about one magnetic run in fifty ended in another state."}}, "run_times": {"relaxation_and_ground_state": ["r²SCAN+rVV10 single point (22 atoms, 16 k-points, spin-polarised): 37 s on 4 vCPUs (AMD EPYC).", "r²SCAN+rVV10 relaxation, 2 runs (22 atoms): 14 s (72 k-points, 2 steps) and 28 s (16 k-points, 9 steps) on 16 vCPUs (AMD EPYC).", "r²SCAN+rVV10 single point with band energies, 4 runs (22 atoms, 42 k-points): from 21 s (bands at 16 k-points) to 43 s (bands at 78 k-points) on 16 vCPUs (AMD EPYC), summing to 2.1 min.", "Together these used 48 vCPU-minutes."]}}